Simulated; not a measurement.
{"formula": "CdZn3O4", "space_group": "P3m1", "property": "lattice thermal conductivity", "of": {"temperature_K": 600}, "method": {"name": "the phonons' Boltzmann equation with three-phonon, four-phonon and isotope scattering, and wave-like tunnelling between branches, on forces from r²SCAN", "program": "The DFT code, phono3py 4.13 and FourPhonon 1.3, with our own scripts for the force constants", "known_error": "In our tests near 300 K, some in PBEsol, crystals that were too anharmonic for this method or had imaginary modes came out at 0.3 to 4 times the measured value."}, "notes": ["Cd and Zn are ordered here on sites with like surroundings, over which a real sample may mix them at random. The conductivity is the ordered model's. Scattering by disorder is left out, so the disordered alloy's may be several times lower, above all where it mixes unlike masses.", "An element's sites are numbered in the order in which the structure lists them.", "Wavevectors q are in the reciprocal axes of the conventional cell.", "The remaining notes are on the crystal's structure and ground state.", "The gap of an oxide of Zn, Cd, In or tetravalent Sn in r²SCAN is often half the real one."], "caution": "Some of these results are doubtful; see the notes after them.", "structure": {"cell": {"a": 3.299, "c": 10.877}, "sites": [["Cd", "1a", 0, 0, 0], ["Zn", "1a", 0, 0, 0.4951], ["Zn", "1b", "1/3", "2/3", 0.2587], ["Zn", "1b", "1/3", "2/3", 0.7311], ["O", "1a", 0, 0, 0.2029], ["O", "1a", 0, 0, 0.6755], ["O", "1b", "1/3", "2/3", 0.4393], ["O", "1b", "1/3", "2/3", 0.9098]], "relaxed_in": "r²SCAN", "starting_structure": "a calculated one from the Materials Project"}, "values": {"conductivity_W_per_m_K": null}, "ground_state": {"method": "r²SCAN", "program": "dft", "energy_above_hull_meV_per_atom": 56, "magnetic_order": "none"}, "notes_on_the_results": {"notes": ["The conductivity isn't settled, since in displacements as large as thermal motion's at 600 K the cubic forces are 31.7% of the harmonic ones, and we trust force constants of the lattice at rest only up to 30%. Its phonons' widths are on average 3.2% of their frequencies. The fitted force constants give no imaginary phonon.", "The solution itself came to 5.48 W/(m K), as a mean over directions. That and the figures below may be far off, and count as no values. In our tests, crystals that were too anharmonic mostly came out at 0.4 to 0.9 times their measured conductivities, but CuI at 4 times. The force constants were fitted to the forces in 170 randomly displaced supercells, with Born charges found by perturbation theory with r²SCAN.", "By direction, the solution came to 6.57 W/(m K) in the plane of a and b, and 3.30 along c.", "The heat capacity is 3.06 MJ/(m³ K). In displacements as large as classical thermal motion's, the cubic forces are 32% of the harmonic ones. The strongest bonds set that figure, which says little of a loosely held atom. Over all the modes, most of which carry little heat, the phonons' widths are on average 3.2% of their frequencies, and would be 2.1% without four-phonon scattering. Four-phonon collisions make 25% of the scattering of those that carry the heat.", "Half of the heat is carried by phonons below 82 cm⁻¹, and nine tenths below 177, in a spectrum that reaches 580 and whose widest gap runs from 251 to 360. Half is carried by free paths of over 12 nm, in modes that hold 3.6% of the heat capacity. Half is carried by phonons that are faster than 2.2 km/s, and half by those that live longer than 5.7 ps. These medians follow whichever modes still carry the heat, so more scattering can raise them.", "By frequency, in steps of 25 cm⁻¹ from zero, the shares of the heat are 8, 21, 16, 18, 14, 8, 5, 4 and 2%, with 4% above 225. By branch, counted from the lowest at each wavevector, the first 6 carry 10, 15, 13, 13, 8 and 8%, and the other 18 together 33%.", "These are the 8 modes with the largest shares of the heat on this mesh of 1,445 wavevectors, each with its number of equivalent wavevectors, its frequency, speed and lifetime, and their joint share: branch 3 at q = (0, 0, 1/5), ×2, 38 cm⁻¹, 6.1 km/s, 51 ps, 3.7%; branch 3 at q = (1/17, 0, 0), ×6, 36 cm⁻¹, 4.7 km/s, 22 ps, 3.0%; branch 1 at q = (1/17, 0, 0), ×6, 16 cm⁻¹, 2.3 km/s, 73 ps, 2.3%; branch 6 at q = (1/17, 1/17, 1/5), ×12, 76 cm⁻¹, 4.5 km/s, 9.6 ps, 1.7%; branch 2 at q = (1/17, 0, 1/5), ×6, 24 cm⁻¹, 3.5 km/s, 22 ps, 1.4%; branch 2 at q = (1/17, 0, 0), ×6, 16 cm⁻¹, 2.1 km/s, 50 ps, 1.3%; branch 2 at q = (0, 1/17, 1/5), ×6, 22 cm⁻¹, 3.5 km/s, 20 ps, 1.2%; branch 4 at q = (0, 1/17, 1/5), ×6, 46 cm⁻¹, 3.7 km/s, 13 ps, 0.9%. The modes nearest Γ also stand for the longer waves that the mesh misses, so their shares, and those of the lowest frequencies, depend on the mesh. The four-phonon rates are sampled at random, so the lifetime and share of a mode that is scattered mostly that way can be far off.", "It would be 41% higher without four-phonon scattering, 2% higher with one isotope of each element, and 3% lower by relaxation times, which treat every collision as resisting the flow. Tunnelling between modes gives 4% of it, or 0.24 W/(m K), which is left out of the shares of the heat above. Our own correction for the longest sound waves, which phono3py's mesh samples poorly, gives 7% of the conductivity. In grains of 100 nm, whose walls scatter every phonon, it is 4.43 W/(m K), or 81% as much. Of the heat in those grains, tunnelling aside, half is carried below 92 cm⁻¹ and nine tenths below 191, and the lowest three branches carry 31%. With the bulk crystal's tunnelling, the conductivity within such a grain is 5.51 W/(m K) along a, 5.51 along b and 2.29 along c. Tunnelling isn't calculated again for the mean values without four-phonon scattering, with one isotope of each element and in grains, but is held at 0.24 W/(m K).", "By the fitted force constants, the lowest optical mode at Γ is 44 cm⁻¹, moving the atoms mostly perpendicular to c, with 50% of its kinetic energy on Cd, 36% on Zn (24% on Zn2 and 12% on Zn1) and 14% on O; and the lowest mode of the waves that double the cell, at A, is 23 cm⁻¹, moving the atoms mostly perpendicular to c, with 49% of its kinetic energy on Zn (22% on Zn3 and 18% on Zn1), 35% on Cd and 16% on O. Under 40 cm⁻¹ the fit can be off by tens of cm⁻¹, and can hide a weak instability.", "A separate calculation of its harmonic spectrum, by frozen waves, found no imaginary mode at its own wavevectors.", "The remaining notes are on the crystal's structure and ground state.", "Another structure of this formula, one from Alexandria in space group Pmn2_1, lies 31 meV per atom below the crystal."]}, "run_times": {"this_property": ["Drawing of randomly displaced supercells: 1 s on 4 vCPUs (AMD EPYC).", "r²SCAN single point, 147 runs: from 7 s (24 atoms, 20 k-points) to 66 s (32 atoms, 18 k-points) on 4 vCPUs, summing to 56 min.", "r²SCAN single point, 27 runs (40 atoms, 20 k-points): 7 to 25 s each on 16 vCPUs, summing to 4.3 min.", "r²SCAN DFPT permittivity and Born charges with their ground state (8 atoms, 484 k-points, 2,800-point k-mesh for the density and further k-points of its own for the field's response): 4.9 min on 4 vCPUs (AMD EPYC 9R45).", "phono3py and FourPhonon, phonon Boltzmann transport with three-phonon scattering and randomly sampled four-phonon processes, after a fit of force constants to given forces (8 atoms, 1,445 three-phonon q-points): 6.2 min on 16 vCPUs (Intel Xeon).", "Together these used 6.9 vCPU-hours."]}}